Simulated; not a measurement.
{"formula": "SrNiBi2", "space_group": "C2/m", "property": "optical response and colour of a metal", "method": {"name": "r²SCAN+rVV10", "program": "dft", "known_error": "In our tests on 21 metals, its reflectance near 633 nm missed the measured one by 4 percentage points in the median, but by 19 to 28 in copper, TiN and AuAl₂, and in an earlier test by 38 in VN."}, "notes": ["The spectrum is that of independent particles, without local fields or spin–orbit coupling. The free electrons' damping isn't calculated, but taken as 0.1 eV. The transitions between bands are smeared by 0.1 eV, and their lifetimes, which would smooth peaks and dips, are left out.", "A reflectance is a flat surface's at normal incidence, and the colour is that of its mirror reflection in daylight. They and ε are means over polarisations. The film is free-standing and has that mean ε, and the sunlight is AM1.5G. The sphere is far smaller than the wavelength, and a value for a range is a mean over photon energy. The dip is the lowest clear local minimum from 390 to 750 nm, and its place is only rough.", "The lowest plasmon is taken as the first energy at which ε₁ rises through zero with an ε₂ under 2, or under 5 if that zero is sharp. The strongest peak of energy loss can lie far higher. Over 8 eV ε₁ often grazes zero, so the plasmon can be many eV wide, and another zero could have counted. Its energy hasn't been tested against measurement."], "values": {"unscreened_plasma_energy_of_free_electrons_eV": 4.64, "least_unscreened_plasma_energy_over_polarisations_eV": 1.38, "polarisation_of_plasmon_and_onset": "in the direction in which the crystal conducts best", "lowest_plasmon_eV": 13.12, "interband_onset_eV": null, "reflectance_percent": {"450 nm": 33, "550 nm": 56, "633 nm": 63, "650 nm": 64}, "permittivity_at_633_nm": {"ε1": -7.4, "ε2": 7.6}, "dip_in_reflectance": {"wavelength_nm": 440, "reflectance_percent": 33}, "interband_ε2": {"0.5 eV": 70, "0.75 eV": 28, "1 eV": 17, "1.25 eV": 13, "1.5 eV": 15, "2 eV": 7.0, "3 eV": 6.3, "5 eV": 8.5}, "plasmonic_quality_−ε1/ε2_at_633_nm": 0.98, "colour_CIELAB": {"L*": 79, "a*": 0, "b*": 22, "C*": 22}, "sunlight_absorbed_by_an_opaque_piece_percent": 40, "daylight_through_a_10_nm_film_percent": 53, "width_of_hyperbolic_range_eV": 0.0, "absorption_of_a_small_sphere_in_water_um2_per_um3": {"400 to 700 nm": 28, "700 to 1350 nm": 4.9}, "mean_interband_ε2_from_800_to_2500_nm": 23}, "structure": {"cell": {"a": 6.463, "b": 6.493, "c": 10.767, "beta": 105.84}, "sites": [["Sr", "4i", 0.1187, 0, 0.7543], ["Ni", "4g", 0, 0.2046, 0], ["Bi", "4f", 0.25, 0.25, 0.5], ["Bi", "4i", 0.3408, 0, 0.1168]], "relaxed_in": "r²SCAN+rVV10", "starting_structure": "a calculated one from the Alexandria database"}, "ground_state": {"method": "r²SCAN+rVV10", "program": "dft", "energy_above_hull_meV_per_atom": 76, "magnetic_order": "none"}, "notes_on_the_results": {"notes": ["The free electrons' plasma energy is 4.64 eV (5.7 along a, 5.5 along b and 1.4 perpendicular to the ab plane). The plasmon is given for light polarised in the direction in which the crystal conducts best. That polarisation's ε₁ first rises through zero at 4.07 eV, but with an ε₂ of 6.0 that is too damped to count as a plasmon. The lowest zero that is sharp, or has little loss, is the plasmon at 13.12 eV.", "Up to 8 eV, the mean ε₂ of the transitions between bands has a local peak of 8.5 at 5.0 eV. For light polarised in the direction in which the crystal conducts best, the ε₂ of the transitions between bands is already over 1 at 0.3 eV, the lowest energy that is looked at, so no onset is given. A clear window, in which it stays under 1 just above the plasmon, is looked for only where the plasmon lies under 5 eV.", "At 633 nm, by axis, ε is −14 + 7.7i along a, −12 + 6.7i along b and 3.6 + 8.4i perpendicular to the ab plane. Depending on the polarisation, the reflectance runs from 34 to 79%, a contrast of 45 points.", "Between 0.5 and 5 eV, a small sphere of it in water absorbs with its most prominent peak at 2.55 eV, where its cross-section for each volume is 43 μm² per μm³ and ε is −2.7 + 4.5i for the polarisation that absorbs most. By 5 eV that cross-section has risen further, to 52. The sphere's plasmon needs ε₁ near −3.5 and a small ε₂.", "From 0.3 eV, the lowest energy that is looked at, to 4.38 eV, ε₁ is negative for one polarisation and positive for another, and that is the widest of several such stretches. But to count as hyperbolic it has to be larger in size than ε₂ in both, and no such range is 0.05 eV wide. Within that stretch it comes nearest at 2.52 eV, where ε is −4.8 + 4.7i at 9° from a and 4.4 + 4.3i nearly perpendicular to the ab plane.", "The remaining notes are on the crystal's structure and ground state.", "Spin–orbit coupling takes the ground state's density of states at the Fermi level from 0.59 to 0.72 per eV per atom."]}, "run_times": {"this_property": ["r²SCAN+rVV10 single point with independent-particle optics (8 atoms, 324 k-points, 162-point k-mesh for the optics, 140 bands, k·p interpolation between the k-points): 1.9 min on 16 vCPUs (AMD EPYC)."]}}